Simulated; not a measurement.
{"formula": "Sc5Al2Bi", "space_group": "I4/mcm", "property": "electric field gradients and quadrupole couplings", "method": {"name": "r²SCAN", "program": "dft", "known_error": "In our tests on 74 crystals, 83 quadrupole couplings of various elements lay typically 10% from the measured ones, and within 25% four times in five, though small ones can be far off."}, "notes": ["The gradients are for atoms at rest. Vzz is the tensor's principal value of largest size. A coupling is the size of eQVzz/h, for the isotope's tabulated quadrupole moment Q (Stone, IAEA, INDC(NDS)-0833, 2021, and for Bi arXiv:2503.19488). A site's number counts its element's sites in the structure's order. The gradients are calculated with harder PAW data than usual, which can change the gradients at elements other than Bi by about a tenth.", "Spin–orbit coupling is left out, which can move the gradients at and beside Bi. In our tests it moved some heavy elements' by next to nothing, and Bi's in Bi₂Se₃ by over half."], "caution": "Some of these results are doubtful; see the notes after them.", "values": {"sites": {"Sc1": {"Vzz_1e21_V_per_m2": 5.3, "asymmetry": 0.0, "isotope": "45Sc", "quadrupole_coupling_size_MHz": 28.2, "highest_NQR_line_MHz": 6.04}, "Sc2": {"Vzz_1e21_V_per_m2": -2.3, "asymmetry": 0.58, "isotope": "45Sc", "quadrupole_coupling_size_MHz": 12.2, "highest_NQR_line_MHz": 2.53}, "Al": {"Vzz_1e21_V_per_m2": -1.5, "asymmetry": 0.56, "isotope": "27Al", "quadrupole_coupling_size_MHz": 5.33, "highest_NQR_line_MHz": 1.51}, "Bi": {"Vzz_1e21_V_per_m2": -21.3, "asymmetry": 0.0, "Vzz_axis": "along c (towards a neighbouring Sc)", "isotope": "209Bi", "quadrupole_coupling_size_MHz": 218, "highest_NQR_line_MHz": 36.3}}}, "structure": {"cell": {"a": 7.714, "c": 12.04}, "sites": [["Sc", "4c", 0, 0, 0], ["Sc", "16l", 0.1544, 0.6544, 0.1461], ["Al", "8h", 0.3593, 0.8593, 0], ["Bi", "4a", 0, 0, 0.25]], "relaxed_in": "r²SCAN", "starting_structure": "a calculated one from the Alexandria database"}, "ground_state": {"method": "r²SCAN", "program": "dft", "energy_above_hull_meV_per_atom": 26, "magnetic_order": "none"}, "notes_on_the_results": {"notes": ["By Löwdin's projections, Bi's p orbital along the axis of Vzz holds 1.36 electrons, and the two across it 1.32 each on average. These counts move charge from anions to cations, so they compare only between sites with like neighbours, and to about 0.03 electron. In our tests an imbalance of under 0.2 electron followed the gradient poorly.", "At Sc1, Sc2 and Al, a coarser mesh of k-points may change the gradient by up to a quarter, or by 0.04 × 10²¹ V/m² where it is small."]}, "run_times": {"this_property": ["r²SCAN single point with electric field gradients (16 atoms, 600 k-points, 800 eV cutoff): 31 s on 16 vCPUs (AMD EPYC).", "r²SCAN single point with electric field gradients (16 atoms, 245 k-points, 800 eV cutoff): 63 s on 4 vCPUs (AMD EPYC).", "r²SCAN single point (16 atoms, 245 k-points): 29 s on 4 vCPUs (AMD EPYC).", "Together these used 14 vCPU-minutes."]}}